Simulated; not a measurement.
{"formula": "Ru5Zn2B4", "space_group": "Pbam", "property": "electric field gradients and quadrupole couplings", "method": {"name": "r²SCAN", "program": "dft", "known_error": "In our tests on 74 crystals, 83 quadrupole couplings of various elements lay typically 10% from the measured ones, and within 25% four times in five, though small ones can be far off."}, "notes": ["The gradients are for atoms at rest. Vzz is the tensor's principal value of largest size. A coupling is the size of eQVzz/h, for the isotope's tabulated quadrupole moment Q (Stone, IAEA, INDC(NDS)-0833, 2021). A site's number counts its element's sites in the structure's order."], "caution": "Some of these results are doubtful; see the notes after them.", "values": {"sites": {"Ru1": {"Vzz_1e21_V_per_m2": -7.76, "asymmetry": 0.67, "isotope": "101Ru", "quadrupole_coupling_size_MHz": 86.3, "highest_NQR_line_MHz": 24.1}, "Ru2": {"Vzz_1e21_V_per_m2": -7.02, "asymmetry": 0.3, "isotope": "101Ru", "quadrupole_coupling_size_MHz": 78.1, "highest_NQR_line_MHz": 23.0}, "Ru3": {"Vzz_1e21_V_per_m2": -5.92, "asymmetry": 0.85, "isotope": "101Ru", "quadrupole_coupling_size_MHz": 65.9, "highest_NQR_line_MHz": 17.9}, "Zn": {"Vzz_1e21_V_per_m2": 3.76, "asymmetry": 0.97, "isotope": "67Zn", "quadrupole_coupling_size_MHz": 11.1, "highest_NQR_line_MHz": 2.95}, "B1": {"Vzz_1e21_V_per_m2": 0.27, "asymmetry": 0.82, "Vzz_axis": "at 84° to its shortest bond (to B)", "isotope": "11B", "quadrupole_coupling_size_MHz": 0.261, "highest_NQR_line_MHz": 0.144}, "B2": {"Vzz_1e21_V_per_m2": 0.22, "asymmetry": 0.2, "Vzz_axis": "at 69° to its shortest bond (to Ru)", "isotope": "11B", "quadrupole_coupling_size_MHz": 0.22, "highest_NQR_line_MHz": 0.111}}}, "structure": {"cell": {"a": 8.274, "b": 9.964, "c": 2.92}, "sites": [["Ru", "2a", 0, 0, 0], ["Ru", "4g", 0.1238, 0.2671, 0], ["Ru", "4g", 0.1525, 0.5517, 0], ["Zn", "4h", 0.1288, 0.8093, 0.5], ["B", "4h", 0.0452, 0.4125, 0.5], ["B", "4h", 0.1504, 0.104, 0.5]], "relaxed_in": "r²SCAN", "starting_structure": "a guess, made by putting other elements into another crystal's structure, and relaxing or resizing it with learned potentials"}, "ground_state": {"method": "r²SCAN", "program": "dft", "energy_above_hull_meV_per_atom": 43, "magnetic_order": "none"}, "notes_on_the_results": {"notes": ["By Löwdin's projections, B1's p orbital along the axis of Vzz holds 0.86 electrons, and the two across it 0.85 each on average; B2's p orbital along the axis of Vzz holds 0.87 electrons, and the two across it 0.87 each on average. These counts move charge from anions to cations, so they compare only between sites with like neighbours, and to about 0.03 electron. In our tests an imbalance of under 0.2 electron followed the gradient poorly.", "At Ru1, Ru2, Ru3 and Zn, a coarser mesh of k-points may change the gradient by up to a quarter, or by 0.04 × 10²¹ V/m² where it is small.", "Where the asymmetry is near 1, Vzz's sign and axis say little."]}, "run_times": {"this_property": ["r²SCAN single point with electric field gradients, 2 runs (22 atoms): 25 s (390 k-points) and 44 s (780 k-points) on 16 vCPUs (Intel Xeon).", "r²SCAN single point (22 atoms, 390 k-points): 42 s on 16 vCPUs (Intel Xeon).", "Together these used 30 vCPU-minutes."]}}